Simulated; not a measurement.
{"formula": "LiTa3O8", "space_group": "C2/c", "property": "point defect", "of": {"defect": "interstitial H"}, "method": {"name": "HSE06 supercell at one k-point, with the atoms relaxed from where r²SCAN left them after a search in PBEsol, and corrected for its size, with r²SCAN's changes of energy in a larger supercell of 192 atoms", "program": "VASP 6.6.1, with our DFT code for the band gap and the permittivities, and pydefect 0.10.1 for the correction", "known_error": "Hydrogen's levels were 0.09 eV from measured ones on average in eight semiconductors, though in wide gaps it came out deep where a shallow state is also seen; those tests had no larger supercell and no relaxation in the hybrid."}, "notes": ["Charges from +1 to −1 were calculated, in a supercell of 96 atoms whose images lie 10.1 Å apart. There, at one mean-value k-point, away from Γ, VASP relaxed 24 defect structures with PBEsol, and then, with r²SCAN, the best at each charge that the defect held. A relaxation stops, often at its first step in the second functional, once it is predicted to gain under 4 meV more in the first or 8 meV in the second, and that gain is counted. One that runs out of steps may have up to 50 meV left. The size correction (after Kumagai and Oba) uses a static permittivity of 24 to 30 by axis.", "Only its likeliest places were calculated, so a lower one may have been missed. Only the nearest neighbours are listed, so longer bonds may be left out.", "In such a compound of Ta, HSE06's gap may be too wide as well as too narrow, and the levels' depths err with it.", "The remaining notes are on the crystal's structure and ground state.", "In a wide-gap oxide of Ti, V, Nb, Ta, Mo or W, the gap in r²SCAN is typically 0 to 15% below the measured edge of absorption, by our tests."], "caution": "Some of these results are doubtful; see the notes after them.", "values": {"host_band_gap_eV": 4.98, "stable_charges": null, "transition_levels": [{"charges": "+1/-1", "above_valence_band_eV": null, "below_conduction_band_eV": null}]}, "structure": {"cell": {"a": 9.429, "b": 11.565, "c": 5.045, "beta": 90.95}, "sites": [["Li", "4e", 0, 0.1571, 0.25], ["Ta", "4e", 0, 0.6692, 0.25], ["Ta", "8f", 0.2406, 0.0868, 0.7463], ["O", "8f", 0.1167, 0.197, 0.6048], ["O", "8f", 0.1166, 0.3219, 0.0754], ["O", "8f", 0.1325, 0.4365, 0.5817], ["O", "8f", 0.1461, 0.0491, 0.0639]], "relaxed_in": "r²SCAN", "starting_structure": "a calculated one from the Materials Project"}, "ground_state": {"method": "r²SCAN", "program": "our DFT code", "energy_above_hull_meV_per_atom": 0, "magnetic_order": "none"}, "notes_on_the_results": {"notes": ["VASP then relaxed the perfect cell and three of the defect's structures in HSE06, on the same lattice. The perfect cell's atoms moved by up to 0.02 Å, which gained 0.12 eV, and the defect's structures were given the same moves beforehand. The valence-band top is the perfect cell's highest level, moved by r²SCAN's step from its k-point to the true top. The gap of 4.98 eV is HSE06's by our DFT code on r²SCAN's structure, plus the 0.04 eV by which relaxing widened it at the cell's k-point. These values leave out spin–orbit coupling, which narrows the ground state's gap by 0.03 eV.", "With r²SCAN, VASP also relaxed the states that are stable or nearly so in a larger supercell, of 192 atoms whose images lie 13.7 Å apart, and corrected them likewise. That changed their energies by 0.00 eV at +1, −0.01 eV at 0 and 0.00 eV at −1. HSE06 wasn't run in that cell, and its energies at those charges are given the same changes.", "As the Fermi level rises through the gap, the defect's charge seems to go from +1 to −1. (+1/−1) isn't settled: at a charge of 0, the study in r²SCAN, with self-interaction taken out, traps its electron, and the hybrid binds it less than that study does, and by under 0.6 eV if at all, starting from a structure from that study. Whatever that state's energy, the charges +1 and −1 cross 4.70 eV above the valence-band top and 0.28 eV below the conduction-band bottom, so the donor level is at least that deep. The charge of −1 may not be stable at all, since the state at a charge of 0 may lie lower.", "Counting from the valence-band top, the study from r²SCAN's energies, in HSE06's gap of 4.94 eV on r²SCAN's structure, has (+1/−1) at 4.60 eV.", "At a charge of +1, it has 1 O at 1.00 Å. At a charge of −1, it has 2 Ta at 1.79 to 1.85 Å and 3 O at 1.87 to 2.12 Å.", "In HSE06 some of the charge is in a band at a charge of 0, so that state is left out.", "The defect's own relaxation in HSE06 gained 0.03 eV at +1 and 0.04 eV at −1.", "From H₂ gas at 1000 K and 1 bar, whatever else that would form, H⁺ costs −2.89 eV with the Fermi level at the valence-band top.", "These further numbers aren't settled. A state at a charge of 0 isn't counted, since some of the charge is in a band. If it is counted, then by HSE06's own states, at +1, 0 and −1, the metastable (+1/0) lies 0.17 eV below the conduction-band bottom. The energy of so spread an electron depends on the cell. At its one k-point, the perfect crystal's lowest empty level lies 0.11 eV above the conduction-band bottom, and the electron gains up to 0.12 eV by exchange with itself."]}, "run_times": {"this_property": ["Our DFT code, r²SCAN single point (24 atoms, 36 k-points): 7 s on 4 vCPUs (AMD EPYC 9R45).", "Our DFT code, HSE06 single point with band energies (24 atoms, 24 k-points, bands at 6 k-points): 64 s on 16 vCPUs (AMD EPYC).", "Our DFT code, r²SCAN single point with band energies (24 atoms, 90 k-points, bands at 4 k-points): 7 s on 16 vCPUs (AMD EPYC).", "Our DFT code, r²SCAN DFPT Γ-point phonons, permittivity and Born charges with their ground state (24 atoms, 36 k-points, further k-points of its own for the field's response): 52 s on 16 vCPUs (AMD EPYC).", "pydefect, finite-size charge corrections, 35 runs: 2 to 7 s each on 4 vCPUs, summing to 1.7 min.", "Its runs, timed or not, include those on the perfect crystal, and the semilocal search for the defect's structures."]}}